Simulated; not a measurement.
{"formula": "Be2(BO3)F", "space_group": "R-3c", "property": "dielectric response", "method": {"name": "r²SCAN perturbation theory, at 0 K", "program": "dft", "known_error": "In our tests against measurements, in r²SCAN, electronic permittivities of main-group and closed-shell compounds were typically 4% too high (65 crystals), and static ones under 20 were 4% off (85, mostly measured at room temperature)."}, "notes": ["The indices and the reflectance, at normal incidence, hold well below the gap and above the vibrations, and the polarisability is by Clausius and Mossotti's relation. A single permittivity is a mean over directions, and the single index and the reflectance follow from the mean electronic permittivity. The principal indices are listed lowest first, and the birefringence is their spread.", "Tensors have x along a and y in the plane of a and b, and a Born tensor is that of the atom at its site's listed position, with a row for each direction of the field.", "The listed frequencies are harmonic, at Γ and transverse, with each degenerate set given once. Stability away from Γ wasn't calculated.", "The remaining notes are on the crystal's structure and ground state.", "The gap in r²SCAN is typically 20 to 30% too narrow, by our tests."], "structure": {"cell": {"a": 4.438, "c": 24.951}, "sites": [["Be", "12c", 0, 0, 0.0629], ["B", "6a", 0, 0, 0.25], ["O", "18e", 0.3087, 0, 0.25], ["F", "6b", 0, 0, 0]], "relaxed_in": "r²SCAN", "starting_structure": "a measured one from the Crystallography Open Database"}, "values": {"static_permittivity": 4.1, "electronic_permittivity": 2.21, "ionic_permittivity": 1.89, "refractive_index": 1.49, "principal_refractive_indices": [1.412, 1.524, 1.524], "birefringence": 0.112, "reflectance_below_the_gap": 0.038, "electronic_polarisability_Å3_per_formula_unit": 4.88, "static_permittivity_tensor": [[4.42, 0, 0], [0, 4.42, 0], [0, 0, 3.45]], "electronic_permittivity_tensor": [[2.32, 0, 0], [0, 2.32, 0], [0, 0, 1.99]], "born_charges_e": [{"site": "Be", "mean": 1.87, "tensor": [[1.94, 0.15, 0], [-0.15, 1.94, 0], [0, 0, 1.75]]}, {"site": "B", "mean": 2.04, "tensor": [[2.7, 0, 0], [0, 2.7, 0], [0, 0, 0.71]]}, {"site": "O", "mean": -1.57, "tensor": [[-2.32, 0, 0], [0, -1.6, -0.19], [0, -0.22, -0.8]]}, {"site": "F", "mean": -1.06, "tensor": [[-0.69, -0.04, 0], [0.04, -0.69, 0], [0, 0, -1.8]]}], "infrared_active_frequencies_cm-1": [91, 214, 358, 435, 612, 666, 713, 749, 783, 829, 1312], "permittivity_that_each_adds": [0.06, 0.06, 0.11, 0.05, 0.0, 0.02, 0.3, 0.13, 0.73, 0.15, 0.28], "other_optical_frequencies_cm-1": [82, 247, 316, 402, 580, 666, 668, 738, 785, 830, 846, 900, 994, 996, 1314], "highest_polar_longitudinal_frequency_cm-1": 1460}, "ground_state": {"method": "r²SCAN", "program": "dft", "energy_above_hull_meV_per_atom": 0, "magnetic_order": "none"}, "notes_on_the_results": {"notes": ["Of the 1.89 that the ions add to the mean permittivity, 0.73 comes from the vibration at 783 cm⁻¹ (kinetic energy 81% Be and 17% O), 0.30 from that at 713 cm⁻¹ (52% F and 47% Be) and 0.28 from that at 1312 cm⁻¹ (74% B and 25% O). The lowest vibration that adds 0.1 or more is at 358 cm⁻¹ (67% O and 28% F), and adds 0.11. The polar vibrations' mean frequency, weighted by what each adds and taken over inverse squares, is 619 cm⁻¹. That leaves out those under 214 cm⁻¹, which together add only 0.06.", "The lowest optical vibration's kinetic energy is 69% O, 17% Be and 14% B, and the highest one's 74% B and 25% O.", "The structure's symmetry forbids piezoelectricity."]}, "run_times": {"this_property": ["r²SCAN DFPT Γ-point phonons, permittivity and Born charges with their ground state (14 atoms, 64 k-points, further k-points of its own for the field's response): 18 s on 16 vCPUs (AMD EPYC)."]}}